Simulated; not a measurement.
{"formula": "LiAg2IBr6", "space_group": "P1", "property": "refractive index and optical absorption", "method": {"name": "r²SCAN+rVV10 by independent particles, moved to HSE06's gap, without excitons, local fields, phonons or spin–orbit coupling", "program": "dft", "known_error": "In our tests on 54 crystals with direct gaps over 1.2 eV, it missed the refractive index measured below the gap by 3% on average, while Abbe numbers were about a quarter too high, and absorption near the edge was often only half the measured."}, "notes": ["Local fields, which are strong in a molecule or a molecular ion, would lower the index most along its bonds, and can halve the birefringence. If p, d or f levels of I form a band edge, spin–orbit coupling mixes them, which can brighten a weak or forbidden transition, though not one that parity forbids, and can shrink the spread between polarisations.", "The onsets share the error of HSE06's gap. In our tests on 80 compounds of Cu or Ag, HSE06 missed the measured gap by 0.35 eV on average, and was usually too narrow.", "Coordinates of k are in the reciprocal axes of the conventional cell."], "caution": "Some of these results are doubtful; see the notes after them.", "values": {"refractive_index_at_long_wavelengths": 2.72, "electronic_permittivity": 7.79, "refractive_index_at_589_nm": 2.91, "refractive_index_at_589_nm_by_polarisation": {"at 33° from c": 2.9, "at 60° from c": 2.02, "at 30° from b": 3.82}, "birefringence_at_long_wavelengths": 1.477, "birefringence_at_589_nm": 1.798, "abbe_number": null, "onset_of_direct_absorption_at_1_per_μm_eV": 1.43, "onset_above_band_gap_eV": 0.02, "onset_of_direct_absorption_at_10_per_μm_eV": 1.6, "direct_absorption_at_589_nm_per_μm": 33, "efficiency_of_an_ideal_solar_cell_0.5_μm_thick_by_direct_absorption_percent": 32.3}, "structure": {"cell": {"a": 7.582, "b": 7.162, "c": 6.578, "alpha": 93.26, "beta": 65.14, "gamma": 66.78}, "sites": [["Li", "1a", 0, 0, 0], ["Ag", "1a", 0.4192, 0.3843, 0.8397], ["Ag", "1a", 0.4053, 0.9368, 0.3038], ["I", "1a", 0.9909, 0.507, 0.5078], ["Br", "1a", 0.1859, 0.2301, 0.745], ["Br", "1a", 0.1911, 0.7218, 0.5732], ["Br", "1a", 0.3772, 0.7672, -0.0454], ["Br", "1a", 0.6077, 0.1512, 0.0647], ["Br", "1a", 0.8026, 0.7606, 0.2958], ["Br", "1a", 0.8329, 0.2433, 0.4406]], "relaxed_in": "r²SCAN+rVV10", "starting_structure": "a calculated one from the Alexandria database"}, "ground_state": {"method": "r²SCAN+rVV10", "program": "dft", "energy_above_hull_meV_per_atom": 66, "magnetic_order": "none"}, "notes_on_the_results": {"notes": ["Every transition is moved up by 0.56 eV, which makes the least direct gap 1.43 eV, as in HSE06. The band gap in HSE06 is 1.40 eV, and without phonons nothing is absorbed between the two.", "The transition across r²SCAN+rVV10's least direct gap, at a point near k = (0.44, 0.09, 0.17), is weak: its Kane energy 2|p|²/m is 0.71 eV, as a mean over polarisations. The first transition at that point whose mean Kane energy is 1 eV or more lies 0.50 eV higher.", "Some polarisation reaches 1 per μm at 1.43 eV, and at 1.73 eV all of them do, a spread of 0.30 eV. The first polarisation lies at 39° from c and the last at 57° from c, 86° apart.", "Up to 8 eV, the mean ε₂, smoothed by 0.1 eV, has a peak of 11 at 2.0 eV.", "Light of 589 nm lies above the direct gap, so the index there is the real part of a complex one, which we haven't tested and which can change fast with the wavelength. The mean index doesn't rise from 656 nm to 486, where it is 3.69 and 2.18, so it has no Abbe number.", "The mean indices, the absorption, its onsets and the efficiency are from n and k averaged over the three principal polarisations, whose permittivities are the eigenvalues of the complex tensor. The electronic permittivity is the mean of those eigenvalues in the static limit, and so needn't be the mean index squared. At 589 nm the three polarisations have indices of 2.01, 2.94 and 3.79, and coefficients 4πk/λ of 3.0, 80 and 16 per μm. The principal polarisations aren't all linear here, so their indices differ from those of linear ones, which give the birefringence. The onsets that are given for single polarisations are for linear ones, which needn't be these. Where the polarisations differ much, a real film or powder can be far from their mean, depending on its grains' size and orientation. Strong transitions at lower photon energies push at least one polarisation's ε₁ near or below zero there. Local fields and those transitions' lifetimes would move and weaken that resonance, so the values at this wavelength are only rough.", "Sunlight (AM1.5G) offers 32.7 mA/cm² above the band gap of 1.40 eV, of which a film 500 nm thick on a mirror, with no reflection at its front, absorbs 31.7. With only the radiative loss of a perfect absorber with that gap, a film's efficiency would be 32.3%.", "Spin–orbit coupling, which is left out, narrows the least direct gap by 0.11 eV, and may move the onsets by as much.", "The remaining notes are on the crystal's structure and ground state.", "The crystal's relaxation moved far from the starting structure.", "At its size, the gap in r²SCAN+rVV10 is typically 20 to 40% too narrow, by our tests, and can be under half the real one."]}, "run_times": {"this_property": ["HSE06 single point with band energies (10 atoms, 4×4×4 k-mesh, bands at 5 k-points): 38 s on 32 vCPUs (Intel Xeon).", "r²SCAN+rVV10 single point with independent-particle optics (10 atoms, 150 k-points, 102 bands, k·p interpolation between the k-points): 44 s on 16 vCPUs (Intel Xeon).", "r²SCAN+rVV10 single point with independent-particle optics (10 atoms, 150 k-points, 1 k-point for the optics, 17 empty bands): 31 s on 16 vCPUs (Intel Xeon).", "Together these used 40 vCPU-minutes."]}}